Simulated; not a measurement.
{"formula": "YbAgGe", "space_group": "P-62m", "property": "relaxed structure and ground state", "method": {"name": "rev-vdW-DF2", "program": "VASP 6.6.1", "in_general": "The crystal is relaxed with density functional theory in VASP, a plane-wave PAW code, using rev-vdW-DF2, a nonlocal van der Waals functional, with spin. DFT starts from a learned potential's guess (PET-MAD or PET-OMat) where that lies near the starting structure, and from the starting structure too where the guess goes far. A few collinear magnetic orders are tried wherever a moment survives, and the relaxation keeps the starting symmetry unless such an order lowers it. All this is at 0 K, for perfectly ordered crystals, without zero-point energy, spin–orbit coupling or a Hubbard U. VASP gives the energies, forces and stresses, and our own optimiser moves the atoms and the cell, with the stress corrected for the finite cutoff."}, "notes": ["Yb's 4f electrons are in the valence. Functionals often place such levels poorly, and we haven't tested rev-vdW-DF2 on them."], "values": {"volume_Å3_per_atom": 20.53, "density_g_per_cm3": 9.53, "formation_energy_eV_per_atom": -0.527, "band_gap_eV": 0.0, "magnetic_order": "none"}, "structure": {"cell": {"a": 7.099, "c": 4.233}, "sites": [["Yb", "3f", 0.4209, 0, 0], ["Ag", "3g", 0.7532, 0, 0.5], ["Ge", "1a", 0, 0, 0], ["Ge", "2d", "1/3", "2/3", 0.5]], "relaxed_in": "rev-vdW-DF2", "starting_structure": "a measured one from the Crystallography Open Database", "before_relaxation": {"space_group": "P-62m", "cell": {"a": 7.052, "c": 4.139}, "sites": [["Yb", "3f", 0.4184, 0, 0], ["Ag", "3g", 0.7499, 0, 0.5], ["Ge", "1a", 0, 0, 0], ["Ge", "2d", "1/3", "2/3", 0.5]]}}, "measured": ["Measured at an unlisted temperature: a = 7.052 Å and c = 4.139 Å (Zeitschrift für Kristallographie 212, 58, 1997; COD 8103393). The relaxed volume is 3.6% larger. In the measured cell, the relaxed fractional coordinates put every atom within 0.03 Å of its measured place."], "notes_on_the_results": {"notes": ["Relaxed YbAgGe: space group P-62m, 9 atoms in the primitive cell, 20.53 Å³ per atom, 9.53 g/cm³", "Neighbours: Yb has 5 Ge (1 at 2.99 and 4 at 3.00 Å), 6 Ag (2 at 3.17 and 4 at 3.35 Å) and 4 Yb at 3.68 Å. Ag has 4 Ge (2 at 2.73 and 2 at 2.75 Å), 2 Ag at 3.04 Å and 6 Yb (2 at 3.17 and 4 at 3.35 Å). Ge1 has 6 Ag at 2.75 Å and 3 Yb at 2.99 Å. Ge2 has 3 Ag at 2.73 Å and 6 Yb at 3.00 Å.", "Formation energy: −0.527 eV per atom, from fcc Yb (space group Fm-3m), fcc Ag (space group Fm-3m) and Ge (space group Fd-3m).", "Magnetism: no moments. No lower state came from starting with parallel spins.", "Band gap (rev-vdW-DF2): none, so it is a metal. The density of states at the Fermi level, averaged over about 0.1 eV, is 1.16 per eV per atom."]}, "run_times": {"this_calculation": ["VASP, rev-vdW-DF2 single point, 4 runs (9 atoms): from 2.4 min (36 k-points, spin-polarised, light settings) to 3.9 min (200 k-points, spin-polarised, light settings) on 16 vCPUs, summing to 13 min.", "The learned potential PET-OMat, finite-difference Hessian to precondition DFT's relaxation, 2 runs (9 atoms): 11 s each on 4 vCPUs (AMD EPYC).", "VASP, rev-vdW-DF2 relaxation, 2 runs (9 atoms): 12 min (360 k-points, 3 steps) and 12 min (112 k-points, 4 steps) on 16 vCPUs.", "VASP, rev-vdW-DF2 single point with band energies (9 atoms, 324 k-points, bands at 88 k-points): 7.0 min on 16 vCPUs (AMD EPYC).", "Together these used 12 vCPU-hours."]}}